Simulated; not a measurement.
{"formula": "CrNi9Si2", "space_group": "P4/mmm", "property": "magnetic moments under pressure", "method": {"name": "r²SCAN, from cells of slightly less and more volume with the shape and atoms relaxed, at 0 K", "program": "dft", "known_error": "In our tests of r²SCAN on three strongly magnetic metals, the net moment's fall with pressure was within 12% of the measured one in two of them, but three times too small in YFe₂, and in 29 crystals whose d ln m/d ln V was 1 or more, another meta-GGA found no magnetic order in half, and typically differed by a factor of two in the rest."}, "notes": ["The remaining notes are on the crystal's structure and ground state.", "r²SCAN puts the magnetic metals Cr, Fe and Co too low in energy beside many of their compounds, so one that has been made can seem unstable, most of all where that element is among its competing phases.", "r²SCAN can give a metal moments that are too large, or that the real one lacks, and can choose the wrong order."], "caution": "The crystal's structure or ground state is in some doubt; see the notes after the results.", "structure": {"cell": {"a": 3.487, "c": 10.431}, "sites": [["Cr", "1a", 0, 0, 0], ["Ni", "1c", 0.5, 0.5, 0], ["Ni", "2e", 0, 0.5, 0.5], ["Ni", "2h", 0.5, 0.5, 0.3357], ["Ni", "4i", 0, 0.5, 0.1705], ["Si", "2g", 0, 0, 0.3349]], "relaxed_in": "r²SCAN", "starting_structure": "a calculated one, made by putting other elements into a structure from the Materials Project or the Crystallography Open Database and relaxing it with the learned potential PET-OMat"}, "values": {"log_moment_slope_with_log_volume": 3.06, "hydrostatic_bulk_modulus_GPa": 225}, "ground_state": {"method": "r²SCAN", "program": "dft", "energy_above_hull_meV_per_atom": 21, "magnetic_order": "ferromagnetic", "kind_of_order_is_decided_in_this_method": false}, "notes_on_the_results": {"notes": ["With 2% less and more volume (steps of 0.02 in ln V), and the shape and atoms relaxed, in the same magnetic order, the pressure changes by +4.73 and −4.27 GPa, which is a bulk modulus of 225 GPa. Each 1% of volume changes a by 0.33% and c by 0.34%.", "The integral of the spin density's size, which is 0.29 μB per atom, changes by −5.73% when squeezed and by +6.50% when stretched, so d ln m/d ln V is 3.06. The net moment changes by +0.014 and −0.027 μB per formula unit.", "The remaining notes are on the crystal's structure and ground state.", "The magnetic order is undecided, since the lowest states are too close to rank with confidence."]}, "run_times": {"this_property": ["r²SCAN relaxation in a fixed cell, 7 runs (12 atoms, 726 k-points, spin-polarised): from 13 s (1 step) to 70 s (3 steps) on 16 vCPUs, summing to 3.1 min."]}}